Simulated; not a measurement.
{"formula": "C10H16N2O4", "space_group": "P2_1", "property": "Bader charges", "method": {"name": "r²SCAN+rVV10, with Bader's analysis of the density", "program": "our DFT code", "known_error": "In our tests on over 100 crystals, our DFT code's and VASP's mean charges of an element differed by 0.01 e in the median, and by about 0.3 e at most, in perchlorates, where our DFT code's match a calculation with all the electrons."}, "notes": ["Sites are numbered by element in the order of the structure's list, and are given only where an element's atoms differ by 0.05 e or more.", "A Bader charge is not an oxidation state: in a salt it's usually smaller, and in an alloy it also counts how the atoms share the space.", "Our own script averages the atoms' charges, and gives any maximum of the density on a bond between two like atoms of a non-metal or metalloid to those atoms.", "The remaining notes are on the crystal's structure and ground state.", "In a crystal of molecules, the gap in r²SCAN+rVV10 was typically 35 to 45% narrower than by G₀W₀ in our tests."], "values": {"mean_charges_e": {"C": 0.08, "H": 0.15, "O": -0.73, "N": -0.12}, "charges_of_unlike_sites_e": {"C1": 0.27, "C2": -0.06, "C3": -0.04, "C4": 0.29, "C5": -0.04, "C6": -0.05, "C7": -0.03, "C8": 0.54, "C9": -0.05, "C10": -0.04, "H1": 0.5, "H2": 0.09, "H3": 0.06, "H4": 0.05, "H5": 0.05, "H6": 0.06, "H7": 0.03, "H8": 0.04, "H9": 0.06, "H10": 0.08, "H11": 0.06, "H12": 0.5, "H13": 0.03, "H14": 0.62, "H15": 0.05, "H16": 0.06, "O1": -0.58, "O2": -0.58, "O3": -1.18, "O4": -0.58, "N1": -1.11, "N2": 0.88}, "mean_basin_volumes_Å3": {"C": 9.8, "H": 5.6, "O": 16.3, "N": 8.2}}, "structure": {"cell": {"a": 5.451, "b": 6.715, "c": 15.384, "beta": 96.41}, "sites": [["C", "2a", 0.0246, 0, 0.4413], ["C", "2a", 0.0412, 0.3001, 0.1604], ["C", "2a", 0.0578, 0.3841, 0.0788], ["C", "2a", 0.0671, 0.4153, 0.7189], ["C", "2a", 0.1386, 0.8685, 0.9868], ["C", "2a", 0.1723, 0.7003, 0.8223], ["C", "2a", 0.1945, 0.256, 0.7774], ["C", "2a", 0.1885, 0.62, 0.7313], ["C", "2a", 0.3504, 0.7661, 0.9704], ["C", "2a", 0.3669, 0.682, 0.8885], ["H", "2a", 0.03, 0.721, 0.3828], ["H", "2a", 0.0596, 0.9266, 0.5043], ["H", "2a", 0.1143, 0.6153, 0.5552], ["H", "2a", 0.0857, 0.7242, 0.6862], ["H", "2a", 0.12, 0.1092, 0.7598], ["H", "2a", 0.1284, 0.9288, 0.2717], ["H", "2a", 0.1663, 0.2842, 0.8454], ["H", "2a", 0.1255, 0.9371, 0.0499], ["H", "2a", 0.193, 0.3158, 0.2119], ["H", "2a", 0.1959, 0.0629, 0.4234], ["H", "2a", 0.2228, 0.4641, 0.0666], ["H", "2a", 0.2511, 0.3152, 0.6145], ["H", "2a", 0.3928, 0.255, 0.7721], ["H", "2a", 0.4668, 0.7262, 0.6802], ["H", "2a", 0.5047, 0.7519, 0.0211], ["H", "2a", 0.4663, 0.1061, 0.125], ["O", "2a", 0.2168, 0.4898, 0.3726], ["O", "2a", 0.3858, 0.9574, 0.6259], ["O", "2a", 0.434, 0.6015, 0.7097], ["O", "2a", 0.4614, 0.7277, 0.4235], ["N", "2a", 0.0718, 0.3515, 0.6253], ["N", "2a", 0.431, 0.5573, 0.3903]], "relaxed_in": "r²SCAN+rVV10", "starting_structure": "a measured one from the Crystallography Open Database"}, "ground_state": {"method": "r²SCAN+rVV10", "program": "our DFT code", "energy_above_hull_meV_per_atom": 271, "magnetic_order": "none"}, "notes_on_the_results": {"notes": ["The basins leave out 4% of the cell, where the density is under 0.001 electrons per bohr³.", "The remaining notes are on the crystal's structure and ground state.", "Its volume ends 5% smaller than in the measured structure from which it began. The calculation leaves out thermal and zero-point expansion."]}, "run_times": {"this_property": ["Our DFT code, r²SCAN+rVV10 single point with Bader charges (64 atoms, 72 k-points): 32 s on 16 vCPUs (AMD EPYC)."]}}